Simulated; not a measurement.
{"formula": "AgAlF5", "space_group": "Immm", "property": "effective masses", "method": {"name": "r²SCAN without spin–orbit coupling or phonons, as the bare bands' conductivity masses, averaged over each edge's carriers at 300 K", "program": "The DFT code and BoltzTraP2 26.3.1", "known_error": "We have no test on magnets or on bands as narrow as its electrons' and holes', whose masses depend strongly on the functional, and whose real carriers often hop as small polarons."}, "notes": ["A carrier's mass is the harmonic mean over directions.", "The distance to the next band is the least at one k-point, among the states within 0.1 eV of the edge.", "The masses are averaged over magnetic domains.", "The moments are held in their order, which a real crystal may have lost at 300 K. Another order, even of nearly the same energy, can halve or double a heavy mass.", "Values are capped at 50 mₑ. A heavier mass is only rough, and the interpolation's noise can make it far too light.", "The remaining notes are on the crystal's structure and ground state.", "r²SCAN can choose the wrong magnetic order, or give one to a crystal that really has none."], "caution": "Some of these results are doubtful; see the notes after them.", "structure": {"cell": {"a": 3.649, "b": 6.439, "c": 7.669}, "sites": [["Ag", "2a", 0, 0, 0], ["Al", "2c", 0.5, 0.5, 0], ["F", "2d", 0.5, 0, 0.5], ["F", "4h", 0, 0.279, 0.5], ["F", "4i", 0, 0, 0.2656]], "relaxed_in": "r²SCAN", "starting_structure": "a calculated one from the Alexandria database"}, "values": {"electron_mass_mₑ": 8.1, "electron_masses_by_direction_mₑ": {"along c": 4.9, "along b": 8.1, "along a": 23}, "electron_density_of_states_mass_mₑ": 9.7, "effective_density_of_conduction_states_at_300_K_per_cm3": 7.5e+20, "distance_to_the_next_conduction_band_of_its_spin_eV": "over 5", "hole_mass_mₑ": 3.4, "hole_masses_by_direction_mₑ": {"along a": 1.4, "along b": 6.3, "along c": "over 50"}, "hole_density_of_states_mass_mₑ": 8.9, "effective_density_of_valence_states_at_300_K_per_cm3": 6.7e+20, "distance_to_the_next_valence_band_of_its_spin_eV": 0.4}, "ground_state": {"method": "r²SCAN", "program": "dft", "energy_above_hull_meV_per_atom": 61, "magnetic_order": "antiferromagnetic"}, "notes_on_the_results": {"notes": ["Electrons: 4.88 mₑ along c, 8.06 along b and 23.0 along a, with a harmonic mean of 8.05. Their density-of-states mass, with all bands and valleys, is 9.67 mₑ. At the edge's own wavevector, the next band of its spin lies 6.83 eV higher. Among the states within 0.1 eV of the edge, that vertical distance falls to about 5.59 eV.", "Holes: 1.37 mₑ along a, 6.35 along b and 6200 along c, with a harmonic mean of 3.37. Their density-of-states mass, with all bands and valleys, is 8.93 mₑ. At the edge's own wavevector, the next band of its spin lies 0.58 eV lower. Among the states within 0.1 eV of the edge, that vertical distance falls to about 0.40 eV.", "The gap of these bands, 0.80 eV, is well under HSE06's, 2.66, so their edges may be other states than the real ones, or have other shapes.", "The magnetic cell is twice as large as the crystal's primitive cell. That folds the bands, so the next band can be the same one, brought from another wavevector.", "The remaining notes are on the crystal's structure and ground state.", "Without a U, the gap in r²SCAN of a compound with moments on an open d shell can be several times too narrow."]}, "run_times": {"this_property": ["r²SCAN single point with band energies, 6 runs (14 atoms, 250 k-points, spin-polarised): from 9 s (bands at 1 k-point) to 30 s (bands at 320 k-points) on 16 vCPUs (AMD EPYC), summing to 2.1 min.", "BoltzTraP2, band interpolation and Boltzmann transport (14 atoms, 6 bands, 616 irreducible k-points): 7 s on 4 vCPUs (AMD EPYC).", "Together these used 35 vCPU-minutes."]}}